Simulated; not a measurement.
{"property": "binding energies and charge levels of a defect pair", "host": "wurtzite ZnO", "formula": "ZnO", "space_group": "P6_3mc", "defect": "Li on a site of Zn next to S on a site of O", "symbol": "Li_Zn–S_O", "method": "The defects' values and the gaps are calculated by DFT, and not measured. The main ones are the hybrid HSE06's, with PBE0's and r²SCAN's beside them where those were obtained. The program is the DFT code, a plane-wave PAW code, at 420 eV, with one mean-value k-point in each supercell. In every functional the cell is held at r²SCAN's lattice, and the host's sites and the distances between them are r²SCAN's. At each charge r²SCAN relaxed many starts in the small cell (sites, bonds made or broken, spins and random moves), and the best of those in the main cell. HSE06 then relaxed the best few at the charges that might be stable, with further starts where a carrier might settle on one atom. PBE0, whose gap is wider, relaxed HSE06's lowest states again. Charged cells have Kumagai and Oba's correction (Phys. Rev. B 89, 195205), by our own code, with the static permittivity. Band edges are the perfect crystal's in the same functional, a hybrid's from a coarse mesh plus r²SCAN's change to a fine one, and they aren't shifted to the measured gap. As a check of the size, r²SCAN's lowest structures were relaxed again in the large cell. There is no spin–orbit coupling, dispersion term or vibrational energy. Each run's spin is collinear and fixed. Open shells with no net spin were tried only on dangling bonds in a covalent crystal, or where some moments had turned over by themselves. Holes on separate anions were mostly tried only with parallel spins, so their net spin is undecided.", "known_error": "Against 60 measured levels of pairs, most of them in Si and none a deep one in an oxide, this method's HSE06 missed by 0.09 eV on average and by at most 0.42, so close levels or spins may be in the wrong order, and 14 of the 60 came out metastable or at or beyond a band's edge. Against 18 measured binding energies HSE06 missed by 0.21 eV on average and by at most 0.74, nearly always binding too strongly. Other functionals' values weren't checked against measurements. Levels in wide-gap oxides and nitrides are probably less sure, since they move with the share of exact exchange. The large cell moved about 95% of r²SCAN's levels and bindings by 0.09 eV or less, though it tends to move a layered host's further. Searching 61 defects again, with three times the random moves, found a lower state in HSE06 for 5 of them, by 0.2 to 0.5 eV, and at 7 of 183 stable charges.", "definitions": "The two parts are nearest neighbours of their kinds of site, except where an atom has left its site and joins them, and an interstitial lies beside its partner or on an atom beside it. A binding energy is the separate parts' energy less the pair's, so it's positive where they attract. At a fixed charge the parts share it in the cheapest way that their counted states allow, which may leave a hole (h⁺) or an electron (e⁻) to the crystal. At a given Fermi level each has its own stable charge, and electrons come and go at that level. A neutral defect is the lowest of its neutral state and its charged ones with their carriers given to the crystal, at the band's edge or self-trapped. Each charge has the lowest sites, shape and spin that were found for it, so a level may join states on unlike sites. Levels are thermodynamic. Stable charges, structures and unlabelled values are HSE06's. A level at or just beyond an edge is of a localised state, and may lie inside the real gap, above all where HSE06's is too narrow. Another functional's values are for the same charges, from its own valence band, and may lie outside its own gap. They're left out where no such state was obtained in it, or its lowest isn't counted. A state isn't counted if a carrier has over 30% of its weight spread on the far half of the atoms, so shallow, hydrogen-like levels are missing, and such a donor or acceptor shows as charged across the gap. Nor is one in which the host breaks down at an extreme charge, by joining its anions with more holes than the parts bring or by further atoms leaving their sites, though most that have a milder charge's shape do count, as do most pairs with v_O at +2. Such states weren't searched in full. A state's energy is its cell's less the perfect cell's, with its electrons exchanged at the valence band's top and no reservoir for its atoms. Its nearest atoms are in Å from its middle. An atom's moment is the spin in its share of the cell, which can be a neighbour's dangling bond's. A small v is a vacancy.", "notes_with_values_in_HSE06_unless_they_name_another_method": ["Some of these results are doubtful; see the notes after them."], "band_gap_eV": {"HSE06": 2.53, "PBE0": 3.21, "r2SCAN": 1.24}, "binding_energies": {"at_fixed_charge": [{"reaction": "Li_Zn(0) + S_O(+2) + 3 h⁺ → Li_Zn–S_O(+5)", "binding_eV": {"HSE06": 3.31}}, {"reaction": "Li_Zn(0) + S_O(+2) + h⁺ → Li_Zn–S_O(+3)", "binding_eV": {"HSE06": 2.8}}, {"reaction": "Li_Zn(-1) + S_O(+2) → Li_Zn–S_O(+1)", "binding_eV": {"HSE06": 1.76, "PBE0": 1.77}}, {"reaction": "Li_Zn(-1) + S_O(0) → Li_Zn–S_O(-1)", "binding_eV": {"HSE06": 0.04, "PBE0": 0.04, "r2SCAN": 0.02, "r2SCAN_in_the_large_cell": 0.01}}], "by_fermi_level_in_HSE06": [{"fermi_level": "the valence band's top", "reaction": "Li_Zn(0) + S_O(+2) → Li_Zn–S_O(+5) + 3 e⁻", "binding_eV": {"HSE06": 3.31}}, {"fermi_level": "mid-gap", "reaction": "Li_Zn(-1) + S_O(0) → Li_Zn–S_O(-1)", "binding_eV": {"HSE06": 0.04}}, {"fermi_level": "the conduction band's bottom", "reaction": "Li_Zn(-1) + S_O(0) → Li_Zn–S_O(-1)", "binding_eV": {"HSE06": 0.04}}], "between_neutral_defects_in_HSE06": {"binding_eV": {"HSE06": 0.64}, "with_their_carriers_in_the_crystal": []}, "further_apart_in_r2SCAN": {"charge": -1, "about": "Some pairings beyond nearest neighbours, on the nearest pair's kinds of site, each relaxed once at its spin, with no search. A negative energy means that it's bound more strongly.", "pairings": [{"sites_apart_Å": 3.23, "energy_above_the_nearest_pair_eV": {"r2SCAN": 0.02}}, {"sites_apart_Å": 3.79, "energy_above_the_nearest_pair_eV": {"r2SCAN": 0.0}}, {"sites_apart_Å": 3.79, "energy_above_the_nearest_pair_eV": {"r2SCAN": 0.02}}, {"sites_apart_Å": 4.57, "energy_above_the_nearest_pair_eV": {"r2SCAN": -0.02}}, {"sites_apart_Å": 4.57, "energy_above_the_nearest_pair_eV": {"r2SCAN": -0.01}}]}}, "stable_charges_in_HSE06": [5, 3, 1, -1], "charge_transition_levels": [{"transition": "(+5/+3)", "above_valence_band_eV": {"HSE06": 0.26, "PBE0": 0.62}, "below_conduction_band_in_HSE06_eV": 2.27}, {"transition": "(+3/+1)", "above_valence_band_eV": {"HSE06": 0.58, "PBE0": 0.95}, "below_conduction_band_in_HSE06_eV": 1.95}, {"transition": "(+1/-1)", "above_valence_band_eV": {"HSE06": 0.94, "PBE0": 1.31}, "below_conduction_band_in_HSE06_eV": 1.59}], "levels_of_metastable_charges_between": [{"transition": "(+5/+4)", "above_valence_band_eV": {"HSE06": 0.33}, "below_conduction_band_in_HSE06_eV": 2.2}, {"transition": "(+4/+3)", "above_valence_band_eV": {"HSE06": 0.18, "r2SCAN": -0.66}, "below_conduction_band_in_HSE06_eV": 2.35}, {"transition": "(+3/+2)", "above_valence_band_eV": {"HSE06": 1.12}, "below_conduction_band_in_HSE06_eV": 1.41}, {"transition": "(+2/+1)", "above_valence_band_eV": {"HSE06": 0.05}, "below_conduction_band_in_HSE06_eV": 2.48}, {"transition": "(+1/0)", "above_valence_band_eV": {"HSE06": 1.15}, "below_conduction_band_in_HSE06_eV": 1.38}, {"transition": "(0/-1)", "above_valence_band_eV": {"HSE06": 0.74, "r2SCAN": 0.2}, "below_conduction_band_in_HSE06_eV": 1.79}], "parts_alone": {"Li_Zn": {"stable_charges_in_HSE06": [0, -1], "charge_transition_levels": [{"transition": "(0/-1)", "above_valence_band_eV": {"HSE06": 0.13, "PBE0": 0.5}, "below_conduction_band_in_HSE06_eV": 2.4}]}, "S_O": {"stable_charges_in_HSE06": [2, 0], "charge_transition_levels": [{"transition": "(+2/0)", "above_valence_band_eV": {"HSE06": 0.08, "PBE0": 0.45}, "below_conduction_band_in_HSE06_eV": 2.45}], "levels_of_metastable_charges_between": [{"transition": "(+2/+1)", "above_valence_band_eV": {"HSE06": 0.19, "PBE0": 0.58}, "below_conduction_band_in_HSE06_eV": 2.34}]}}, "states": [{"method": "HSE06", "charge": 5, "stable_for_fermi_levels_eV": [0.0, 0.26], "net_spin_μB": 0, "structure": "One Li lies between the sites, with 3 O at 1.81 to 1.99 Å, 1 Zn at 2.47 Å and 1 S at 2.59 Å. One S lies between the sites, with 3 O at 1.53 to 1.57 Å, 1 Li at 2.59 Å and 2 Zn at 2.68 to 2.72 Å. A 4-fold site of Zn is empty, 1.20 Å from the Li and 1.78 Å from the S. A 4-fold site of O is empty, 2.07 Å from the Li and 3.68 Å from the S. The two empty sites are 1.97 Å apart. Those two atoms are 2.59 Å apart. Of the host's other atoms, these have drawn together: Zn–O from 3.23 to 2.22 Å. Of the host's other atoms, these have drawn apart: Zn–O from 1.98 to 2.82 Å, Zn–O from 1.98 to 3.14 Å and O–Zn from 1.97 to 2.82 Å.", "energy_eV": {"HSE06": 2776.703}, "of_which_Kumagai_Oba_correction_eV": 3.924, "nearest_atoms": ["Li -0.27 -0.03 -0.99", "S -1.09 1.06 1.22", "O -0.13 0.27 2.12", "O -1.46 2.28 2.09", "O -0.22 1.66 0.07", "O -1.72 -1.02 -0.56", "O -0.13 -0.06 -2.90", "Zn 1.49 -3.26 0.27", "Zn 3.49 0.16 0.34", "Zn -1.89 -1.09 -2.51", "Zn 1.53 -1.03 -3.07", "Zn 0.27 2.11 3.27", "Zn -1.90 2.88 -0.63", "O -3.40 -0.11 2.16", "Zn -3.33 -0.14 0.13", "Zn -0.12 1.86 -3.06"]}, {"method": "HSE06", "charge": 4, "stable_for_fermi_levels_eV": null, "net_spin_μB": 1, "structure": "One Li lies between the sites, with 4 O at 1.81 to 2.04 Å, 1 S at 2.27 Å and 3 Zn at 2.36 to 2.73 Å. One S lies 0.88 Å from a 4-fold site of Zn, with 2 O at 1.53 Å and 1 Li at 2.27 Å. A 4-fold site of O is empty, 3.40 Å from the Li and 1.29 Å from the S. Those two atoms are 2.27 Å apart. Of the host's other atoms, these have drawn apart: Zn–O from 1.98 to 3.19 Å and Zn–O from 1.98 to 3.19 Å. Its largest moments, in μB, are 0.57 on S, 0.15 on O and 0.15 on O.", "energy_eV": {"HSE06": 2777.035}, "of_which_Kumagai_Oba_correction_eV": 2.52}, {"method": "HSE06", "charge": 3, "stable_for_fermi_levels_eV": [0.26, 0.58], "net_spin_μB": 0, "structure": "One Li lies between the sites, with 4 O at 1.81 to 2.03 Å, 1 S at 2.27 Å and 1 Zn at 2.42 Å. One S lies 0.98 Å from a 4-fold site of Zn, with 2 O at 1.63 Å and 1 Li at 2.27 Å. A 4-fold site of O is empty, 3.26 Å from the Li and 1.14 Å from the S. Those two atoms are 2.27 Å apart. Of the host's other atoms, these have drawn apart: Zn–O from 1.98 to 3.13 Å and Zn–O from 1.98 to 3.11 Å.", "energy_eV": {"HSE06": 2777.215}, "of_which_Kumagai_Oba_correction_eV": 1.373, "nearest_atoms": ["Li 0.00 0.30 -1.81", "S -0.01 -0.34 0.37", "O 1.23 -0.77 -0.60", "O -1.24 -0.77 -0.61", "O 0.00 2.07 -1.41", "O 0.00 0.10 -3.71", "Zn 0.00 2.24 2.13", "Zn -1.89 -1.16 2.23", "Zn 1.90 -1.16 2.23", "Zn 0.00 2.17 -3.34"], "next_state_found": {"method": "HSE06", "higher_by_eV": {"HSE06": 0.35}, "net_spin_μB": 0, "structure": "One Li lies 0.75 Å from a 4-fold site of Zn, with 3 O at 1.83 to 2.06 Å, 2 Zn at 2.65 to 2.67 Å and 1 S at 2.68 Å. One S lies between the sites, with 2 O at 1.59 to 1.61 Å, 2 Zn at 2.26 to 2.69 Å and 1 Li at 2.68 Å. A 4-fold site of O is empty, 2.72 Å from the Li and 1.62 Å from the S. Those two atoms are 2.68 Å apart. Of the host's other atoms, these have drawn apart: Zn–O from 1.98 to 3.14 Å and Zn–O from 1.97 to 2.74 Å."}}, {"method": "HSE06", "charge": 2, "stable_for_fermi_levels_eV": null, "net_spin_μB": 1, "structure": "One Li lies between the sites, with 4 O at 1.85 to 2.16 Å, 1 S at 2.45 Å and 2 Zn at 2.55 Å. One S lies 0.74 Å from a 4-fold site of O, with 1 O at 1.58 Å, 1 Zn at 2.31 Å and 1 Li at 2.45 Å. A 4-fold site of Zn is empty, 1.03 Å from the Li and 1.42 Å from the S. Those two atoms are 2.45 Å apart. Of the host's other atoms, these have drawn apart: Zn–O from 1.98 to 3.24 Å. Its largest moments, in μB, are 0.58 on S and 0.21 on O.", "energy_eV": {"HSE06": 2778.335}, "of_which_Kumagai_Oba_correction_eV": 0.634}, {"method": "HSE06", "charge": 1, "stable_for_fermi_levels_eV": [0.58, 0.94], "net_spin_μB": 0, "structure": "One Li lies 0.85 Å from a 4-fold site of Zn, with 4 O at 1.85 to 2.37 Å, 1 S at 2.46 Å and 2 Zn at 2.65 Å. One S lies 0.55 Å from a 4-fold site of O, with 1 O at 1.70 Å, 3 Zn at 2.27 to 2.42 Å and 1 Li at 2.46 Å. Those two atoms are 2.46 Å apart. Of the host's other atoms, these have drawn apart: Zn–O from 1.98 to 3.32 Å.", "energy_eV": {"HSE06": 2778.382}, "of_which_Kumagai_Oba_correction_eV": 0.15, "nearest_atoms": ["Li 0.00 -0.32 -1.19", "S 0.00 0.32 1.19", "O 0.00 1.31 -0.19", "O 1.70 -1.05 -1.12", "O -1.70 -1.06 -1.12", "Zn 0.00 2.19 2.48", "O 0.00 -0.11 -3.55", "Zn 1.78 -1.01 2.14", "Zn -1.79 -1.01 2.14", "Zn 1.72 -1.05 -3.06", "Zn -1.72 -1.05 -3.06"], "next_state_found": {"method": "HSE06", "higher_by_eV": {"HSE06": 0.26}, "net_spin_μB": 0, "structure": "One O lies between the sites, with 1 S at 1.68 Å, 1 Li at 1.88 Å and 1 Zn at 2.03 Å. One Li lies 0.73 Å from a 4-fold site of Zn, with 3 O at 1.82 to 1.88 Å, 1 S at 2.29 Å and 2 Zn at 2.74 to 2.75 Å. One S lies 0.52 Å from a 4-fold site of O, with 1 O at 1.68 Å, 1 Li at 2.29 Å and 3 Zn at 2.29 to 2.65 Å. A 4-fold site of O is empty, 1.00 Å from the O, 2.23 Å from the Li and 2.69 Å from the S."}}, {"method": "HSE06", "charge": 0, "stable_for_fermi_levels_eV": null, "net_spin_μB": 1, "structure": "One Li lies 0.56 Å from a 4-fold site of Zn, with 3 O at 1.87 to 1.88 Å and 1 S at 2.44 Å. One S lies on a 4-fold site of O, with 3 Zn at 2.28 to 2.30 Å and 1 Li at 2.44 Å. Those two atoms are 2.44 Å apart. Its largest moments, in μB, are 0.60 on S.", "energy_eV": {"HSE06": 2779.53}, "of_which_Kumagai_Oba_correction_eV": 0}, {"method": "HSE06", "charge": -1, "stable_for_fermi_levels_eV": [0.94, 2.53], "net_spin_μB": 0, "structure": "One Li lies 0.45 Å from a 4-fold site of Zn, with 3 O at 1.93 to 1.94 Å and 1 S at 2.26 Å. One S lies on a 4-fold site of O, with 3 Zn at 2.22 to 2.23 Å and 1 Li at 2.26 Å. Those two atoms are 2.26 Å apart.", "energy_eV": {"HSE06": 2780.269}, "of_which_Kumagai_Oba_correction_eV": 0.2, "nearest_atoms": ["Li 0.00 -1.07 0.37", "S 0.00 1.07 -0.37", "O 1.65 -1.68 -0.41", "O -1.65 -1.68 -0.41", "O 0.00 -0.72 2.28", "Zn 1.77 2.24 0.29", "Zn -1.77 2.23 0.29", "Zn 0.00 1.20 -2.60"]}], "search": {"charges_tried": [-3, -2, -1, 0, 1, 2, 3, 4, 5, 6, 7], "r2SCAN_relaxations_in_the_small_cell": 501, "r2SCAN_relaxations_in_the_main_cell": 52, "HSE06_relaxations": 27}, "host_crystal": {"lattice": "relaxed in r²SCAN", "primitive_cell_Å": ["3.2351 0.0000 0.0000", "-1.6176 2.8017 0.0000", "0.0000 0.0000 5.2112"], "atoms_Å": ["Zn 0.0000 1.8678 5.2096", "Zn 1.6176 0.9339 2.6040", "O 0.0000 1.8678 1.9767", "O 1.6176 0.9339 4.5823"], "static_permittivity_in_r2SCAN_xx_yy_zz": [8.8, 8.8, 9.7], "supercells": {"small": {"atoms": 72, "nearest_image_Å": 10}, "main": {"atoms": 140, "nearest_image_Å": 12.4, "matrix": [[2, 4, -1], [1, -3, -1], [-4, -3, -1]], "k_point": [0.23, -0.23, 0.25]}, "large": {"atoms": 280, "nearest_image_Å": 16}}}, "notes_on_the_results": {"notes_with_values_in_HSE06_unless_they_name_another_method": ["Li_Zn–S_O(+5) is metastable: in r²SCAN the same atoms are 1.68 eV lower as another defect, which isn't counted and wasn't itself searched. There: One Li lies between the sites, with 6 O at 2.07 to 2.44 Å, 4 Zn at 2.43 to 2.75 Å and 1 S at 2.59 Å. One S lies on a 4-fold site of Zn, with 3 O at 1.55 to 1.57 Å and 1 Li at 2.59 Å. A 4-fold site of O is empty, 3.75 Å from the Li and 1.97 Å from the S. Those two atoms are 2.59 Å apart. Of the host's other atoms, these have drawn apart: Zn–O from 1.98 to 3.11 Å and Zn–O from 1.98 to 3.09 Å.", "Li_Zn–S_O(+5) has a charge correction of 3.9 eV, so its energy is less sure.", "Li_Zn–S_O(+5) fits a point charge poorly, so its correction may be off by 0.3 eV, by a rough estimate.", "Li_Zn–S_O(+3) has rearranged so that the S lies 0.98 Å from a site of Zn, so its binding and levels aren't those of a plain pair on nearest sites.", "Li_Zn–S_O(+3) fits a point charge poorly, so its correction may be off by 0.2 eV, by a rough estimate.", "Li_Zn(0) has a state whose carrier is too diffuse for this cell (36% of it is on the far half of the atoms), which isn't counted. As the cell gives it, it would be stable by up to 0.06 eV, so a level near that band may be missing.", "HSE06 probably holds Li_Zn's hole far too weakly. Published DFT with a correction for holes (Lany and Zunger, 2009, arXiv:0905.0018) finds a deep acceptor, with the hole on one O and (0/-1) at 0.86 eV above the valence band. If so, whatever rests on neutral Li_Zn, or on a Fermi level at that band, is off by as much as the levels differ.", "S_O(+2) has more of the host's atoms off their sites than at 0, so its further carriers may be held by the rearranged host as much as by the defect."]}, "run_times": ["search of many r²SCAN relaxations, four at a time, in the small cell, 13 runs (72 atoms): 347 to 1,591 s each on 16 vCPUs (AMD EPYC, Intel Xeon).", "r²SCAN relaxation, in the main cell, 58 runs: 40 to 259 s each on 8 vCPUs (AMD EPYC, Intel Xeon).", "HSE06 band edges, in the primitive cell (4 atoms): 8 s on 32 vCPUs (AMD EPYC).", "r²SCAN band edges, in the primitive cell, 2 runs (4 atoms): 5 to 10 s each on 32 vCPUs (AMD EPYC).", "HSE06 relaxation, in the main cell, 28 runs: 5 to 28 s each on one H100.", "r²SCAN relaxation, in the large cell: 57 s on 32 vCPUs (AMD EPYC).", "r²SCAN relaxation, in the large cell, 4 runs: 5 to 8 s each on one H100.", "PBE0 relaxation, in the main cell, 5 runs: 5 to 6 s each on one H100.", "PBE0 band edges, in the primitive cell (4 atoms): 7 s on 32 vCPUs (AMD EPYC)."]}